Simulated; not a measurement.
{"material": "monolayer MoSe₂ on RhTe₂", "family": "contacts to monolayer semiconductors", "design": {"channel": "MoSe2", "contact": "RhTe2", "face": null}, "system": "monolayer MoSe₂ on RhTe₂", "channel": "MoSe₂", "contact": "RhTe₂", "contact_structure": "1T", "contact_face": "(0001)", "method": "One unstrained sheet on a slab of the contact, relaxed in r²SCAN+rVV10 by our DFT code, with 0.1 eV of Gaussian smearing, from a structure that the learned potential PET-MAD had chosen and relaxed. The free sheet's HSE06 band edges, with spin–orbit shifts from r²SCAN in VASP, are placed by the electrostatic potential at the sheet's innermost atoms. The values are the cells' weighted mean.", "check_against_measurements": {"summary": "Against published spectra of 18 monolayers on clean conductors (such as those of Bruix et al.), hole barriers were 0.20 eV off (root mean square, and 0.64 at worst), and the change from one channel to another 0.13 eV off, while three monolayer transistors' electron barriers (Xing et al. and Liu et al.) were 0.16 to 0.63 eV under the calculated ones. The change from one contact to another is much less sure: in those spectra it was 0.23 eV off, no better than predicting no change (0.20), and in devices, mostly of thicker flakes that were calculated as one sheet, it was 0.34 eV off against 0.42, a gain that rests on one laboratory's series, with only 5 of 14 large calculated changes measured at half their size or more. One more measured contact gave no result, as its relaxation didn't settle. A later comparison, with one spectrum each of MoSSe, WSSe, PtTe₂, phosphorene, arsenene and PbI₂ (such as that of Sakano et al.), was worse: their hole barriers were 0.38 eV off (0.73 for phosphorene), and a change of channel 0.41 eV, against 0.73 for predicting none. Beyond those, only the dichalcogenides of Mo and W, PtSe₂, InSe and GaSe were compared. The other properties, the metallic compounds and most of the other contacts weren't.", "properties": {"electron barrier": {"bar": "missed, with an error of 0.23 eV in a change of contact in spectra, against 0.20 for predicting no change, though it met the bar in devices and, over all the spectra, for a change of channel", "least_change_taken_as_resolved": "0.45 eV"}, "hole barrier": {"bar": "missed, with an error of 0.23 eV in a change of contact in spectra, against 0.20 for predicting no change, though it met the bar in devices and, over all the spectra, for a change of channel", "least_change_taken_as_resolved": "0.45 eV"}}, "failed": {"a barrier's change between two contacts, against spectra": "an error in a change of 0.23 eV, against a bar of 0.40 and 0.20 for predicting no change, though it beat that against devices"}}, "limits": "This is an ideal, clean and static contact to an undoped sheet, unlike a metal that is evaporated straight onto one. The free sheet's edges are moved rigidly, which leaves out the contact's screening of the gap and the mixing of their states. Barriers read from transistors can be far lower. Only pure Fe, Co and Ni have spin, and no charge density wave is looked for. The sheet can shift one thin slab's work function by up to about 0.3 eV.", "definitions": "The electron barrier is the sheet's conduction edge less the Fermi level, and the hole barrier the Fermi level less its valence edge. The spacing is between the two facing planes of atoms. The work of separation parts the two without letting either relax.", "free_sheet": {"structure": "2H", "lattice_A": [3.304, 3.304], "ionisation_energy_eV": 5.622, "electron_affinity_eV": 3.817}, "values": {"electron_barrier_eV": 1.012, "hole_barrier_eV": 0.793, "work_function_of_slab_underside_eV": 5.177, "vacuum_level_change_on_adding_sheet_eV": -0.343, "rigid_work_of_separation_J_per_m2": 0.33, "spacing_between_outer_planes_A": 3.388}, "cells": [{"contact_thickness": "2 layers", "contact_strains": [0.0128, 0.0128], "area_A2": 122.88, "weight": 0.678, "values": {"electron_barrier_eV": 0.939, "hole_barrier_eV": 0.866, "work_function_of_slab_underside_eV": 5.185, "vacuum_level_change_on_adding_sheet_eV": -0.423, "rigid_work_of_separation_J_per_m2": 0.346, "spacing_between_outer_planes_A": 3.315}, "largest_force_eV_per_A": 0.006, "structure_from_learned_potential": {"cell_A": [[-3.304, 11.444, 0.0], [-8.259, -8.583, 0.0], [0.0, 0.0, 28.877]], "symbols": ["Mo", "Se", "Se", "Mo", "Se", "Se", "Mo", "Se", "Se", "Mo", "Se", "Se", "Mo", "Se", "Se", "Mo", "Se", "Se", "Mo", "Se", "Se", "Mo", "Se", "Se", "Mo", "Se", "Se", "Mo", "Se", "Se", "Mo", "Se", "Se", "Mo", "Se", "Se", "Mo", "Se", "Se", "Te", "Te", "Te", "Te", "Te", "Te", "Te", "Te", "Te", "Rh", "Rh", "Rh", "Rh", "Rh", "Rh", "Rh", "Rh", "Rh", "Te", "Te", "Te", "Te", "Te", "Te", "Te", "Te", "Te", "Te", "Te", "Te", "Te", "Te", "Te", "Te", "Te", "Te", "Rh", "Rh", "Rh", "Rh", "Rh", "Rh", "Rh", "Rh", "Rh", "Te", "Te", "Te", "Te", "Te", "Te", "Te", "Te", "Te"], "positions_A": [[-16.823, -4.249, 20.205], [-16.82, -2.347, 21.877], [-16.828, -2.327, 18.576], [-18.482, -1.394, 20.234], [-18.492, 0.524, 21.877], [-18.488, 0.502, 18.574], [-20.143, 1.467, 20.205], [-20.142, 3.384, 21.846], [-20.134, 3.365, 18.532], [-15.174, -1.379, 20.214], [-15.174, 0.53, 21.862], [-15.201, 0.525, 18.553], [-16.841, 1.476, 20.214], [-16.837, 3.39, 21.853], [-16.844, 3.37, 18.537], [-18.488, 4.335, 20.188], [-18.473, 6.239, 21.85], [-18.48, 6.251, 18.535], [-13.529, 1.474, 20.187], [-13.532, 3.375, 21.844], [-13.524, 3.382, 18.53], [-15.184, 4.33, 20.186], [-15.183, 6.233, 21.847], [-15.172, 6.238, 18.53], [-16.826, 7.197, 20.188], [-16.819, 9.101, 21.851], [-16.839, 9.114, 18.538], [-10.224, 1.471, 20.18], [-10.22, 3.369, 21.85], [-10.205, 3.39, 18.536], [-11.87, 4.324, 20.198], [-11.884, 6.224, 21.869], [-11.853, 6.235, 18.562], [-13.527, 7.183, 20.2], [-13.537, 9.096, 21.852], [-13.522, 9.084, 18.539], [-15.178, 10.056, 20.185], [-15.178, 11.963, 21.837], [-15.183, 11.964, 18.521], [-2.186, 7.663, 15.109], [-4.944, 4.772, 15.121], [-1.105, 3.85, 15.096], [-7.698, 1.913, 15.12], [-3.819, 0.966, 15.12], [0.003, 0.001, 15.109], [-6.57, -1.876, 15.079], [-6.012, 8.578, 15.096], [-8.811, 5.708, 15.08], [-2.755, 5.435, 13.758], [-5.489, 2.544, 13.773], [-1.631, 1.608, 13.758], [-8.243, -0.302, 13.751], [-4.357, -1.26, 13.757], [-3.831, 9.231, 13.732], [-7.147, -4.116, 13.762], [-6.594, 6.354, 13.761], [-9.354, 3.481, 13.75], [-8.801, -2.53, 12.414], [-3.291, 3.199, 12.424], [-7.684, -6.344, 12.414], [-6.025, 0.322, 12.419], [-2.169, -0.609, 12.398], [-9.888, 1.27, 12.384], [-4.935, -3.486, 12.422], [-4.406, 7.008, 12.399], [-7.142, 4.126, 12.42], [-2.202, 7.63, 9.696], [-4.956, 4.768, 9.696], [-1.101, 3.815, 9.696], [-7.708, 1.907, 9.696], [-3.854, 0.954, 9.696], [0.0, 0.0, 9.696], [-6.607, -1.907, 9.696], [-6.057, 8.583, 9.696], [-8.81, 5.722, 9.696], [-2.753, 5.404, 8.368], [-5.506, 2.543, 8.368], [-1.652, 1.59, 8.368], [-8.259, -0.318, 8.368], [-4.405, -1.272, 8.368], [-3.854, 9.219, 8.368], [-7.158, -4.133, 8.368], [-6.607, 6.358, 8.368], [-9.36, 3.497, 8.368], [-8.81, -2.543, 7.0], [-3.304, 3.179, 7.0], [-7.708, -6.358, 7.0], [-6.057, 0.318, 7.0], [-2.202, -0.636, 7.0], [-9.911, 1.272, 7.0], [-4.956, -3.497, 7.0], [-4.405, 6.994, 7.0], [-7.158, 4.133, 7.0]]}, "structure_after_dft": {"cell_A": [[-3.304, 11.444, 0.0], [-8.259, -8.583, 0.0], [0.0, 0.0, 28.877]], "symbols": ["Mo", "Se", "Se", "Mo", "Se", "Se", "Mo", "Se", "Se", "Mo", "Se", "Se", "Mo", "Se", "Se", "Mo", "Se", "Se", "Mo", "Se", "Se", "Mo", "Se", "Se", "Mo", "Se", "Se", "Mo", "Se", "Se", "Mo", "Se", "Se", "Mo", "Se", "Se", "Mo", "Se", "Se", "Te", "Te", "Te", "Te", "Te", "Te", "Te", "Te", "Te", "Rh", "Rh", "Rh", "Rh", "Rh", "Rh", "Rh", "Rh", "Rh", "Te", "Te", "Te", "Te", "Te", "Te", "Te", "Te", "Te", "Te", "Te", "Te", "Te", "Te", "Te", "Te", "Te", "Te", "Rh", "Rh", "Rh", "Rh", "Rh", "Rh", "Rh", "Rh", "Rh", "Te", "Te", "Te", "Te", "Te", "Te", "Te", "Te", "Te"], "positions_A": [[-16.819, -4.243, 20.09], [-16.815, -2.345, 21.768], [-16.826, -2.323, 18.464], [-18.479, -1.393, 20.123], [-18.492, 0.526, 21.768], [-18.489, 0.502, 18.467], [-20.142, 1.468, 20.091], [-20.14, 3.388, 21.731], [-20.136, 3.366, 18.413], [-15.173, -1.376, 20.101], [-15.173, 0.534, 21.751], [-15.201, 0.528, 18.443], [-16.843, 1.478, 20.102], [-16.837, 3.396, 21.736], [-16.846, 3.37, 18.418], [-18.489, 4.339, 20.07], [-18.469, 6.243, 21.732], [-18.48, 6.255, 18.412], [-13.529, 1.477, 20.071], [-13.532, 3.379, 21.729], [-13.523, 3.382, 18.409], [-15.182, 4.331, 20.066], [-15.181, 6.234, 21.727], [-15.17, 6.238, 18.404], [-16.823, 7.201, 20.067], [-16.815, 9.102, 21.736], [-16.837, 9.119, 18.419], [-10.222, 1.473, 20.063], [-10.216, 3.371, 21.735], [-10.204, 3.391, 18.42], [-11.868, 4.325, 20.082], [-11.882, 6.224, 21.756], [-11.85, 6.235, 18.448], [-13.522, 7.182, 20.082], [-13.536, 9.095, 21.737], [-13.52, 9.084, 18.422], [-15.174, 10.057, 20.067], [-15.176, 11.966, 21.722], [-15.183, 11.966, 18.402], [-2.202, 7.66, 15.119], [-4.963, 4.757, 15.138], [-1.128, 3.851, 15.103], [-7.705, 1.897, 15.129], [-3.823, 0.963, 15.137], [-0.01, -0.006, 15.12], [-6.578, -1.885, 15.076], [-6.019, 8.565, 15.103], [-8.827, 5.691, 15.077], [-2.781, 5.436, 13.815], [-5.497, 2.531, 13.83], [-1.64, 1.608, 13.814], [-8.257, -0.311, 13.801], [-4.358, -1.262, 13.816], [-3.843, 9.228, 13.781], [-7.165, -4.124, 13.817], [-6.607, 6.34, 13.816], [-9.369, 3.461, 13.802], [-8.827, -2.543, 12.439], [-3.305, 3.196, 12.448], [-7.69, -6.356, 12.436], [-6.036, 0.309, 12.443], [-2.177, -0.604, 12.422], [-9.902, 1.252, 12.404], [-4.948, -3.489, 12.449], [-4.43, 7.008, 12.422], [-7.153, 4.109, 12.444], [-2.202, 7.63, 9.839], [-4.956, 4.768, 9.839], [-1.101, 3.815, 9.839], [-7.708, 1.907, 9.839], [-3.854, 0.954, 9.839], [0.0, 0.0, 9.839], [-6.607, -1.907, 9.839], [-6.057, 8.583, 9.839], [-8.81, 5.722, 9.839], [-2.753, 5.404, 8.5], [-5.506, 2.543, 8.5], [-1.652, 1.59, 8.5], [-8.259, -0.318, 8.5], [-4.405, -1.272, 8.5], [-3.854, 9.219, 8.5], [-7.158, -4.133, 8.5], [-6.607, 6.358, 8.5], [-9.36, 3.497, 8.5], [-8.81, -2.543, 7.143], [-3.304, 3.179, 7.143], [-7.708, -6.358, 7.143], [-6.057, 0.318, 7.143], [-2.202, -0.636, 7.143], [-9.911, 1.272, 7.143], [-4.956, -3.497, 7.143], [-4.405, 6.994, 7.143], [-7.158, 4.133, 7.143]]}}, {"contact_thickness": "2 layers", "contact_strains": [-0.027, -0.027], "area_A2": 37.81, "weight": 0.322, "values": {"electron_barrier_eV": 1.165, "hole_barrier_eV": 0.64, "work_function_of_slab_underside_eV": 5.162, "vacuum_level_change_on_adding_sheet_eV": -0.173, "rigid_work_of_separation_J_per_m2": 0.297, "spacing_between_outer_planes_A": 3.543}, "largest_force_eV_per_A": 0.009, "structure_from_learned_potential": {"cell_A": [[6.607, 0.0, 0.0], [-3.304, 5.722, 0.0], [0.0, 0.0, 29.464]], "symbols": ["Mo", "Se", "Se", "Mo", "Se", "Se", "Mo", "Se", "Se", "Mo", "Se", "Se", "Te", "Te", "Te", "Rh", "Rh", "Rh", "Te", "Te", "Te", "Te", "Te", "Te", "Rh", "Rh", "Rh", "Te", "Te", "Te"], "positions_A": [[-0.258, 0.718, 20.805], [-0.259, 2.628, 22.462], [-0.259, 2.621, 19.151], [-1.907, 3.586, 20.806], [-1.907, 5.492, 22.463], [-1.9, 5.493, 19.149], [3.048, 0.725, 20.806], [3.044, 2.634, 22.461], [3.042, 2.641, 19.158], [1.388, 3.589, 20.806], [1.393, 5.492, 22.464], [1.393, 5.495, 19.145], [0.0, 0.011, 15.624], [3.328, 1.896, 15.599], [0.017, 3.842, 15.62], [1.108, 1.917, 14.152], [4.416, 3.827, 14.15], [1.123, 5.72, 14.118], [5.52, 1.926, 12.693], [2.222, 3.812, 12.687], [-1.095, 5.737, 12.697], [0.0, 0.0, 9.931], [3.304, 1.907, 9.931], [0.0, 3.815, 9.931], [1.101, 1.907, 8.49], [4.405, 3.815, 8.49], [1.101, 5.722, 8.49], [5.506, 1.907, 7.0], [2.202, 3.815, 7.0], [-1.101, 5.722, 7.0]]}, "structure_after_dft": {"cell_A": [[6.607, 0.0, 0.0], [-3.304, 5.722, 0.0], [0.0, 0.0, 29.464]], "symbols": ["Mo", "Se", "Se", "Mo", "Se", "Se", "Mo", "Se", "Se", "Mo", "Se", "Se", "Te", "Te", "Te", "Rh", "Rh", "Rh", "Te", "Te", "Te", "Te", "Te", "Te", "Rh", "Rh", "Rh", "Te", "Te", "Te"], "positions_A": [[-0.257, 0.72, 20.797], [-0.26, 2.628, 22.455], [-0.261, 2.622, 19.142], [-1.908, 3.589, 20.799], [-1.906, 5.496, 22.455], [-1.901, 5.495, 19.138], [3.047, 0.732, 20.798], [3.043, 2.64, 22.455], [3.04, 2.647, 19.15], [1.386, 3.591, 20.799], [1.392, 5.497, 22.456], [1.39, 5.497, 19.132], [-0.011, 0.005, 15.61], [3.317, 1.88, 15.58], [0.013, 3.835, 15.602], [1.095, 1.909, 14.13], [4.408, 3.821, 14.136], [1.12, 5.71, 14.096], [5.509, 1.918, 12.697], [2.216, 3.798, 12.69], [-1.102, 5.725, 12.704], [0.0, 0.0, 9.932], [3.304, 1.907, 9.932], [0.0, 3.815, 9.932], [1.101, 1.907, 8.521], [4.405, 3.815, 8.521], [1.101, 5.722, 8.521], [5.506, 1.907, 7.027], [2.202, 3.815, 7.027], [-1.101, 5.722, 7.027]]}}], "run_times": ["starting structure from the learned potential PET-MAD, 2 runs (30 to 93 atoms): 22 to 35 s each on 16 vCPUs (AMD EPYC).", "r²SCAN+rVV10 relaxation in our DFT code, 2 runs (30 to 93 atoms): 224 to 1,200 s each on 16 vCPUs (AMD EPYC, Intel Xeon).", "r²SCAN+rVV10 single point in our DFT code (93 atoms): 172 s on 60 vCPUs (AMD EPYC).", "r²SCAN+rVV10 single points on the whole and its two parts in our DFT code (93 atoms): 460 s on 16 vCPUs (Intel Xeon).", "r²SCAN+rVV10 single point in our DFT code (30 atoms): 107 s on 16 vCPUs (Intel Xeon).", "r²SCAN+rVV10 single points on the whole and its two parts in our DFT code (30 atoms): 131 s on 16 vCPUs (Intel Xeon)."]}